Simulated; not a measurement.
{"title": "Ligand's substitution by a radical, on AlN(10-10), with one NH₂ on each top Al and one H on each top N: first AlMe₂(OiPr) monomer binds at N–H and loses Me as CH₄; and in this step the radical NH₂ replaces the grafted group's Me, which leaves as a radical", "sort": "ligand's substitution by a radical", "process": "Steps of this sort occur in a plasma's half-cycle of atomic layer deposition. These molecules and this surface are one of many combinations that were calculated for comparison, and need not be a working process.", "equation": "N–AlMe(OiPr)* + NH₂ → N–Al(NH₂)(OiPr)* + Me", "notation": "A star marks what is bound to the surface. The atoms before a grafted atom count the surface's hydrogens that its ligands have taken, and it may be bonded to more. Me is methyl and OiPr is isopropoxo.", "surface": "AlN(10-10), with one NH₂ on each top Al and one H on each top N, carrying the product of N–H* + AlMe₂(OiPr) → N–AlMe(OiPr)* + CH₄. Its Al atom is bonded to one N and one NH₂ of the face's own", "molecules": ["AlMe₂(OiPr), isopropoxodimethylaluminium (DMAI)", "NH₂, amino radical"], "series": [{"series": "on AlN(10-10), with one NH₂ on each top Al and one H on each top N: first a precursor of Al binds at N–H and loses Me as CH₄; and in this step the radical NH₂ replaces the grafted group's Me, which leaves as a radical", "what_changes": "the rest of the precursor", "here": "AlMe₂(OiPr) monomer"}, {"series": "on AlN(10-10), with one NH₂ on each top Al and one H on each top N: first AlMe₂(OiPr) monomer binds at N–H and loses Me as CH₄; and in this step the radical R replaces the grafted group's Me, which leaves as a radical", "what_changes": "the radical R", "here": "NH₂"}], "method": {"slab": "The slab was cut from the bulk crystal, with 4 bilayers and the same ending on its back. That and the lowest 2 bilayers are held. The best arrangements from annealing with the learned potential PET-MAD-S were at most 0.01 eV lower in DFT. The cell has r²SCAN+rVV10's own lattice constants. For this record DFT relaxed all but the 72 held atoms of the slab's 159 (Al₄₉C₄H₄₅N₆₀O), in a periodic cell of 10.56 by 9.95 Å at 118° (0.93 nm²) that is 30 Å high.", "dft": "Plane-wave PAW DFT in our DFT code, with a cutoff of 540 eV (around which the plane waves fade out), the Γ point alone, Gaussian smearing of 0.01 eV and a dipole correction. Each gas is one molecule in a box, at the same cutoff. Structures were converged on r²SCAN+rVV10's own forces, to 0.03 eV/Å unless a doubt says otherwise, by our optimiser, in which a learned potential only chooses the next point. Each energy is then a single point with a search for lower electronic states, magnetic ones included. The values in HSE06-D3(BJ), rev-vdW-DF2, RPBE and ωB97M-V are such single points on r²SCAN+rVV10's structures, and not those methods' own minima or saddles. RPBE has no dispersion term, so can put a state that dispersion binds, as it does a large adsorbed molecule, far too high.", "search": "The radical was set down by rule at the most open site, and the path was sought in DFT from there. A wider search, with a learned potential, gave no path that DFT followed without other bonds changing. Each saddle has a negative curvature in DFT, and was followed down on both sides. Another path, or another reaction altogether, may exist.", "zero_point_terms": "They are harmonic, from the vibrations of 13 atoms at and around the reacting bonds, with all the others held. Each is for r²SCAN+rVV10's own states, and needn't suit a method whose value is between others."}, "known_errors": ["This sort of step hasn't been checked against measurements. Where 17 of our saddles' energies from the gas were set against experiments, mostly for small molecules on silicon and metals, r²SCAN+rVV10 was off by 0.38 eV on average (70% of their mean size), and too low in 16. On the same structures the error was 0.30 eV (55%) in rev-vdW-DF2, 0.28 eV (51%) in RPBE.", "On our structures, mostly of non-metals, VASP's single points repeated 133 of r²SCAN+rVV10's barriers to 0.008 eV on average (1% of their mean size), and 159 reaction energies to 0.012 eV (1%). A finer k-mesh moved such values by under 0.01 eV on average (under 1%), and by 0.17 eV at most.", "Energies are electronic ones, extrapolated to no smearing, with no zero-point, thermal or entropy terms and no spin–orbit coupling. They hold for this slab and coverage, and the slab's size wasn't varied for this case."], "reacting_bonds": {"site_and_mechanism": "at the grafted Al", "bonds_to_form": ["Al144–N160"], "bonds_to_break": ["Al144–C145"]}, "outcome": "One saddle was found on the path.", "values": [{"quantity": "barrier", "definition": "The energy of the saddle less that of the path's start.", "eV": {"r²SCAN+rVV10": 1.18, "HSE06-D3(BJ)": 1.27, "rev-vdW-DF2": 1.08, "RPBE": 1.21, "ωB97M-V": 1.3}, "agreement": "The slab's 4 methods with dispersion span 0.22 eV, or 19% of r²SCAN+rVV10's value.", "zero_point_term_to_add_eV": {"r²SCAN+rVV10": 0.03}}, {"quantity": "saddle's energy from the gas", "definition": "The energy of the saddle less that of the reactants apart. It's negative where the saddle lies below the gas's level.", "eV": {"r²SCAN+rVV10": 0.77, "HSE06-D3(BJ)": 0.9, "rev-vdW-DF2": 0.66, "RPBE": 1.23, "ωB97M-V": 0.94}, "agreement": "The slab's 4 methods with dispersion agree on the sign, and span 0.28 eV, or 36% of r²SCAN+rVV10's value. RPBE, without dispersion, has the same sign as r²SCAN+rVV10.", "zero_point_term_to_add_eV": {"r²SCAN+rVV10": 0.12}}, {"quantity": "reverse barrier", "definition": "The energy of the saddle less that of the path's end.", "eV": {"r²SCAN+rVV10": 2.24, "HSE06-D3(BJ)": 2.3, "rev-vdW-DF2": 2.08, "RPBE": 2.3, "ωB97M-V": 2.35}, "agreement": "The slab's 4 methods with dispersion span 0.27 eV, or 12% of r²SCAN+rVV10's value.", "zero_point_term_to_add_eV": {"r²SCAN+rVV10": 0.04}}, {"quantity": "adsorption energy", "definition": "The energy of the path's start less that of the reactants apart. It's negative where the gas binds, before it reacts. That state is only where the aimed path led.", "eV": {"r²SCAN+rVV10": -0.41, "HSE06-D3(BJ)": -0.37, "rev-vdW-DF2": -0.42, "RPBE": 0.02, "ωB97M-V": -0.36}, "agreement": "The slab's 4 methods with dispersion agree on the sign, and span 0.06 eV, or 15% of r²SCAN+rVV10's value.", "zero_point_term_to_add_eV": {"r²SCAN+rVV10": 0.09}}, {"quantity": "reaction energy", "definition": "The energy of the products apart less that of the reactants apart. It's negative where the step releases energy. The surface after was relaxed from this path's end, and may not be in its lowest form.", "eV": {"r²SCAN+rVV10": -1.24, "HSE06-D3(BJ)": -1.16, "rev-vdW-DF2": -1.2, "RPBE": -1.16, "ωB97M-V": -1.17}, "agreement": "The slab's 4 methods with dispersion agree on the sign, and span 0.08 eV, or 6% of r²SCAN+rVV10's value. RPBE, without dispersion, has the same sign as r²SCAN+rVV10.", "zero_point_term_to_add_eV": {"r²SCAN+rVV10": 0.03}}, {"quantity": "reaction energy before anything leaves", "definition": "The energy of the path's end less that of the reactants apart.", "eV": {"r²SCAN+rVV10": -1.47, "HSE06-D3(BJ)": -1.4, "rev-vdW-DF2": -1.42, "RPBE": -1.07, "ωB97M-V": -1.4}, "agreement": "The slab's 4 methods with dispersion agree on the sign, and span 0.07 eV, or 5% of r²SCAN+rVV10's value. RPBE, without dispersion, has the same sign as r²SCAN+rVV10.", "zero_point_term_to_add_eV": {"r²SCAN+rVV10": 0.08}}, {"quantity": "desorption energy of what leaves", "definition": "The energy of the products apart less that of the path's end. It includes the surface's relaxation afterwards, and no barrier to it was searched for.", "eV": {"r²SCAN+rVV10": 0.23, "HSE06-D3(BJ)": 0.24, "rev-vdW-DF2": 0.22, "RPBE": -0.09, "ωB97M-V": 0.23}, "agreement": "The slab's 4 methods with dispersion agree on the sign, and span 0.02 eV, or 9% of r²SCAN+rVV10's value. RPBE, without dispersion, has the opposite sign to r²SCAN+rVV10.", "zero_point_term_to_add_eV": {"r²SCAN+rVV10": -0.05}}], "rate_constants": {"about": "log₁₀ of rates in s⁻¹ over one saddle at one site, by harmonic transition-state theory. Each takes its method's energies, and r²SCAN+rVV10's quantum vibrations of the atoms that the zero-point terms cover, with those under 50 cm⁻¹ raised to that. The spread is that of the methods with dispersion. It isn't the whole error, since tunnelling, other paths, anharmonic motion and the other atoms' entropy are left out. None is given where a barrier is too low for the theory, or from a molecule that the method binds by under 3kT. They haven't been checked against measurements, and aren't rates of growth or etching.", "tables": [{"of": "From the gas over the saddle. It's for a free site and an ideal gas at 1 Torr, and holds while adsorbed molecules mostly desorb again. None is given where they would mostly fill the site.", "rates": [{"celsius": 100, "log10_per_second": {"r²SCAN+rVV10": -9.5, "HSE06-D3(BJ)": -11.3, "rev-vdW-DF2": -8.0, "RPBE": -15.7, "ωB97M-V": -11.8}, "spread_in_decades": 3.8}, {"celsius": 200, "log10_per_second": {"r²SCAN+rVV10": -7.0, "HSE06-D3(BJ)": -8.4, "rev-vdW-DF2": -5.8, "RPBE": -11.8, "ωB97M-V": -8.8}, "spread_in_decades": 3.0}, {"celsius": 300, "log10_per_second": {"r²SCAN+rVV10": -5.3, "HSE06-D3(BJ)": -6.4, "rev-vdW-DF2": -4.3, "RPBE": -9.3, "ωB97M-V": -6.8}, "spread_in_decades": 2.5}, {"celsius": 400, "log10_per_second": {"r²SCAN+rVV10": -4.1, "HSE06-D3(BJ)": -5.1, "rev-vdW-DF2": -3.2, "RPBE": -7.5, "ωB97M-V": -5.4}, "spread_in_decades": 2.2}]}, {"of": "From the path's start over the saddle. The molecule can desorb instead, so this doesn't rank gases by how readily they react.", "rates": [{"celsius": 100, "log10_per_second": {"r²SCAN+rVV10": -4.2, "HSE06-D3(BJ)": -5.4, "rev-vdW-DF2": -2.8, "RPBE": null, "ωB97M-V": -5.8}, "spread_in_decades": 3.0}, {"celsius": 200, "log10_per_second": {"r²SCAN+rVV10": -0.7, "HSE06-D3(BJ)": -1.7, "rev-vdW-DF2": 0.4, "RPBE": null, "ωB97M-V": -2.0}, "spread_in_decades": 2.4}, {"celsius": 300, "log10_per_second": {"r²SCAN+rVV10": 1.5, "HSE06-D3(BJ)": 0.7, "rev-vdW-DF2": 2.4, "RPBE": null, "ωB97M-V": 0.5}, "spread_in_decades": 1.9}, {"celsius": 400, "log10_per_second": {"r²SCAN+rVV10": 3.1, "HSE06-D3(BJ)": 2.5, "rev-vdW-DF2": 3.9, "RPBE": null, "ωB97M-V": 2.2}, "spread_in_decades": 1.7}]}, {"of": "Backwards from the path's end over the saddle. The molecule can desorb instead, so this doesn't rank gases by how readily they react.", "rates": [{"celsius": 100, "log10_per_second": {"r²SCAN+rVV10": -19.2, "HSE06-D3(BJ)": -20.1, "rev-vdW-DF2": -17.1, "RPBE": null, "ωB97M-V": -20.7}, "spread_in_decades": 3.6}, {"celsius": 200, "log10_per_second": {"r²SCAN+rVV10": -12.8, "HSE06-D3(BJ)": -13.4, "rev-vdW-DF2": -11.1, "RPBE": null, "ωB97M-V": -13.9}, "spread_in_decades": 2.8}, {"celsius": 300, "log10_per_second": {"r²SCAN+rVV10": -8.6, "HSE06-D3(BJ)": -9.1, "rev-vdW-DF2": -7.2, "RPBE": null, "ωB97M-V": -9.5}, "spread_in_decades": 2.3}, {"celsius": 400, "log10_per_second": {"r²SCAN+rVV10": -5.6, "HSE06-D3(BJ)": -6.1, "rev-vdW-DF2": null, "RPBE": null, "ωB97M-V": -6.4}}]}]}, "notes": ["Where two minima follow each other on the path, the saddle between them wasn't located. They can differ in conformation or in bonding.", "A separate search over sites and conformers found no product of this equation alone that lies more than 0.05 eV below this path's."], "states": {"about": "All of these are r²SCAN+rVV10's, unless a key names another method. An atom's number is its place in the cell, and a bonded neighbour is any atom within about 1.3 times the sum of the covalent radii, which at a saddle can be a mere contact. Energies count from the surface before the step, with any arriving gas far away. An imaginary wavenumber is from DFT's curvature along a direction that the optimiser's model gave, so its size is a lower limit. Stiff vibrations are the harmonic ones above 1300 cm⁻¹, of the atoms around the reacting bonds alone. Atoms' moments are Hirshfeld's. A slab's gap and edges are those of the whole thin slab at its k-points, surface states and underside included, so they aren't the material's own. Where a molecule has no bound empty level, its LUMO is a state of its box. The dipole is the whole cell's, and is positive where its positive end is on top.", "in_order": [{"state": "the surface before the step", "is": "a minimum", "lengths_Å": {"Al144–C145": 1.99}, "stiff_vibrations_per_cm": [1462, 1474, 1493, 2994, 3042, 3067, 3323, 3403], "bonded_neighbours_Å": {"Al144": "O152 1.77, N93 1.92, N106 1.94, C145 1.99", "C145": "H146 1.09, H147 1.10, H148 1.10, Al144 1.99"}, "bader_charges_e": {"Al144": 2.49, "C145": -0.71}, "gap_eV": {"r²SCAN+rVV10": 4.18, "HSE06-D3(BJ)": 4.95}, "band_edges_from_the_vacuum_eV": {"r²SCAN+rVV10": {"highest_filled": -5.23, "lowest_empty": -1.05}, "HSE06-D3(BJ)": {"highest_filled": -5.88, "lowest_empty": -0.93}}, "dipole_e_Å": 0.02}, {"state": "the arriving gas", "is": "a molecule of NH₂", "stiff_vibrations_per_cm": [1533, 3361, 3453], "bonded_neighbours_Å": {"N160": "H161 1.03, H162 1.03"}, "bader_charges_e": {"N160": -0.67}, "moments_muB": {"molecule": 1.0, "N160": 0.9}, "homo_lumo_gap_eV": {"r²SCAN+rVV10": 3.94, "HSE06-D3(BJ)": 5.17}}, {"state": "the path's start", "is": "a minimum", "energy_eV": -0.41, "lengths_Å": {"Al144–N160": 5.09, "Al144–C145": 1.99}, "bonded_neighbours_Å": {"Al144": "O152 1.76, N93 1.92, N106 1.94, C145 1.99", "C145": "H146 1.09, H147 1.10, H148 1.10, Al144 1.99", "N160": "H161 1.02, H162 1.03"}, "bader_charges_e": {"Al144": 2.49, "C145": -0.7, "N160": -0.79, "sum over the atoms from the gas": -0.06}, "moments_muB": {"cell": 1.0, "N160": 0.83}, "gap_eV": {"r²SCAN+rVV10": 1.81, "HSE06-D3(BJ)": 2.89}, "dipole_e_Å": 0.03}, {"state": "intermediate 1", "is": "a minimum", "energy_eV": -0.29, "lengths_Å": {"Al144–N160": 4.54, "Al144–C145": 1.99}}, {"state": "the saddle", "is": "a saddle", "energy_eV": 0.77, "lengths_Å": {"Al144–N160": 1.89, "Al144–C145": 2.77}, "angles_deg": {"C145–Al144–N160": 61}, "imaginary_wavenumber_per_cm": 185, "bonded_neighbours_Å": {"Al144": "O152 1.75, N160 1.89, N106 1.92, N93 2.07", "C145": "H146 1.07, H147 1.08, H148 1.08", "N160": "H161 1.01, H162 1.01, Al144 1.89"}, "bader_charges_e": {"Al144": 2.51, "C145": -0.22, "N160": -1.32}, "moments_muB": {"cell": 1.0, "C145": 0.52, "N160": 0.29}, "gap_eV": {"r²SCAN+rVV10": 2.14, "HSE06-D3(BJ)": 2.94}, "dipole_e_Å": 0.11}, {"state": "the path's end", "is": "a minimum", "energy_eV": -1.47, "lengths_Å": {"Al144–N160": 1.83, "Al144–C145": 5.5}, "bonded_neighbours_Å": {"Al144": "O152 1.76, N160 1.83, N93 1.90, N106 1.93", "C145": "H147 1.08, H148 1.08, H146 1.08", "N160": "H162 1.01, H161 1.02, Al144 1.83"}, "bader_charges_e": {"Al144": 2.53, "C145": -0.13, "N160": -1.56}, "moments_muB": {"cell": 1.0, "C145": 0.77}, "gap_eV": {"r²SCAN+rVV10": 2.87, "HSE06-D3(BJ)": 3.72}, "dipole_e_Å": 0.09}, {"state": "the surface after the step", "is": "a minimum", "lengths_Å": {"Al144–N160": 1.82}, "stiff_vibrations_per_cm": [1497, 1592, 3318, 3401, 3411, 3575], "bonded_neighbours_Å": {"Al144": "O152 1.76, N160 1.82, N93 1.90, N106 1.93", "N160": "H162 1.01, H161 1.02, Al144 1.82"}, "bader_charges_e": {"Al144": 2.53, "N160": -1.56}, "gap_eV": {"r²SCAN+rVV10": 4.18, "HSE06-D3(BJ)": 4.94}, "band_edges_from_the_vacuum_eV": {"r²SCAN+rVV10": {"highest_filled": -5.1, "lowest_empty": -0.93}, "HSE06-D3(BJ)": {"highest_filled": -5.76, "lowest_empty": -0.82}}, "dipole_e_Å": 0.09}, {"state": "the leaving gas", "is": "a molecule of CH₃", "stiff_vibrations_per_cm": [1401, 1402, 3116, 3295, 3296], "bonded_neighbours_Å": {"C145": "H146 1.08, H147 1.08, H148 1.08"}, "bader_charges_e": {"C145": -0.1}, "moments_muB": {"molecule": 1.0, "C145": 0.82}, "homo_lumo_gap_eV": {"r²SCAN+rVV10": 3.84, "HSE06-D3(BJ)": 4.4}}]}, "structures": {"about": "Positions in Å of the reacting groups and the atoms that hold them, with the vacuum along +z. The slab is periodic in its plane, so two bonded atoms may be printed a cell apart. The minima and saddles are r²SCAN+rVV10's.", "the path's start": "N93 4.39 1.69 17.59; N106 3.24 3.90 19.27; Al144 4.20 2.22 19.42; C145 3.18 1.08 20.69; H146 2.54 0.31 20.27; H147 2.53 1.72 21.30; H148 3.83 0.57 21.41; O152 5.77 2.71 20.05; N160 0.36 5.34 20.66; H161 -0.25 5.57 21.45; H162 0.62 6.26 20.26", "the saddle": "N93 4.36 1.71 17.74; N106 3.33 4.09 19.20; Al144 4.20 2.44 19.67; C145 2.81 0.25 20.65; H146 2.94 -0.19 19.68; H147 1.78 0.40 20.96; H148 3.44 -0.16 21.42; O152 5.88 2.65 20.14; N160 3.33 2.57 21.35; H161 3.51 1.99 22.15; H162 2.34 2.77 21.36", "the path's end": "N93 4.39 1.67 17.56; N106 3.24 3.87 19.27; Al144 4.16 2.18 19.38; C145 0.02 -0.69 21.59; H146 0.77 -0.20 20.98; H147 -1.03 -0.57 21.35; H148 0.32 -1.27 22.45; O152 5.70 2.62 20.10; N160 3.02 1.05 20.25; H161 2.97 0.05 20.07; H162 2.81 1.19 21.23"}, "run_times": ["search for the lowest product with the learned potential PET-MAD and D3(BJ), 2 runs (162 to 164 atoms): 612 to 768 s each on 16 vCPUs (AMD EPYC, Intel Xeon).", "first guesses at the step's saddles with the learned potential PET-MAD and D3(BJ) (164 atoms): 749 s on 16 vCPUs (AMD EPYC).", "relaxations with a learned potential, and not DFT (159 atoms): 49 s on one shared H100.", "checks of the proposed structures with the learned potential PET-MAD and D3(BJ) (164 atoms): 36 s on 8 vCPUs (AMD EPYC).", "r²SCAN+rVV10 relaxation in our DFT code, with the learned potential PET-MAD choosing the steps, 10 runs (144 to 159 atoms): 33 to 482 s each on 16 vCPUs (AMD EPYC, Intel Xeon).", "r²SCAN+rVV10 single point in our DFT code, with a search for lower electronic states, 14 runs (144 to 162 atoms): 36 to 194 s each on 16 vCPUs (AMD EPYC, AMD EPYC 9755, Intel Xeon, Intel Xeon 6975P-C).", "r²SCAN+rVV10 relaxation of a molecule in our DFT code, with the learned potential PET-MAD choosing the steps, 3 runs (3 to 20 atoms): 37 to 162 s each on 8 vCPUs (AMD EPYC, Intel Xeon).", "r²SCAN+rVV10 single point of a molecule in our DFT code, with a search for lower electronic states, 3 runs (3 to 20 atoms): 21 to 39 s each on 8 vCPUs (AMD EPYC, AMD EPYC 9755).", "search for the step's paths with the learned potential PET-MAD and D3(BJ) (162 atoms): 14,378 s on 16 vCPUs (Intel Xeon).", "rev-vdW-DF2 single point of a molecule in our DFT code, with a search for lower electronic states, 2 runs (3 to 4 atoms): 17 to 18 s each on 8 vCPUs (AMD EPYC).", "RPBE single point of a molecule in our DFT code, with a search for lower electronic states, 2 runs (3 to 4 atoms): 15 to 17 s each on 8 vCPUs (AMD EPYC).", "HSE06-D3(BJ) single point of a molecule in our DFT code, with a search for lower electronic states, 2 runs (3 to 4 atoms): 15 to 19 s each on 8 vCPUs (AMD EPYC, AMD EPYC 9755).", "ωB97M-V single point of a molecule in our DFT code, with a search for lower electronic states, 2 runs (3 to 4 atoms): 35 to 80 s each on 8 vCPUs (AMD EPYC, Intel Xeon).", "rev-vdW-DF2 single point in our DFT code, with a search for lower electronic states, 2 runs (158 to 159 atoms): 55 to 96 s each on 16 vCPUs (AMD EPYC, AMD EPYC 9755).", "RPBE single point in our DFT code, with a search for lower electronic states, 2 runs (158 to 159 atoms): 26 to 32 s each on 16 vCPUs (AMD EPYC, AMD EPYC 9755).", "HSE06-D3(BJ) single point in our DFT code, with a search for lower electronic states (159 atoms): 17 s on one H200.", "ωB97M-V single point in our DFT code, with a search for lower electronic states (159 atoms): 25 s on one H200.", "HSE06-D3(BJ) single point in our DFT code, with a search for lower electronic states (158 atoms): 36 s on one H100.", "ωB97M-V single point in our DFT code, with a search for lower electronic states (158 atoms): 28 s on one H100.", "r²SCAN+rVV10 force constants by finite differences in our DFT code, 6 runs (158 to 162 atoms): 262 to 1,416 s each on 16 vCPUs (AMD EPYC, AMD EPYC 9755, Intel Xeon).", "r²SCAN+rVV10 force constants by finite differences in our DFT code, 2 runs (3 to 4 atoms): 85 to 246 s each on 8 vCPUs (AMD EPYC, Intel Xeon).", "r²SCAN+rVV10 search for saddles and their ends in our DFT code, with the learned potential PET-MAD choosing the steps (162 atoms): 2,562 s on 16 vCPUs (Intel Xeon).", "rev-vdW-DF2 single points on 4 structures in our DFT code, with a search for lower electronic states (162 atoms): 761 s on 16 vCPUs (Intel Xeon).", "RPBE single points on 4 structures in our DFT code, with a search for lower electronic states (162 atoms): 322 s on 16 vCPUs (Intel Xeon).", "HSE06-D3(BJ) single points on 4 structures in our DFT code, with a search for lower electronic states (162 atoms): 557 s on 16 vCPUs (AMD EPYC).", "ωB97M-V single points on 4 structures in our DFT code, with a search for lower electronic states (162 atoms): 1,728 s on 16 vCPUs (AMD EPYC)."]}